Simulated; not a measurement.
{"formula": "CaIn2Sn2", "space_group": "Cmcm", "property": "relaxed structure and formation energy", "method": {"name": "r²SCAN", "program": "dft", "known_error": "On alloys and other crystals with few anions or none in our tests, it missed measured formation enthalpies by 0.05 eV per atom and volumes by 1.5% on average. Its competing phases and elements may have used any of our builds. Put on one zero, their energies agreed within 0.13 meV per atom in nine of ten, but about one magnetic run in fifty ended in another state."}, "notes": ["The values with spin–orbit coupling rest on a further run, with no atom moved. All the others leave it out.", "The hull is built from a list of measured and predicted phases of these elements, in the same method. Most of those were relaxed by a learned potential and then loosely by DFT, which in a few left the potential's cell as it was.", "The states at the Fermi level are averaged over about 0.1 eV.", "A label such as In1 counts that element's sites, in the structure's order.", "The formation energy is relative to fcc Ca, tetragonal In and grey Sn.", "Our list of phases has no other structure of this formula, so none was compared.", "r²SCAN puts grey tin, the reference for Sn, about 0.1 eV per atom too far below white tin, the metal (against the real difference in Mehl et al., arXiv:2010.07168). So a metal's formation energy can be about 0.1 eV too high for each Sn atom, as our fit to measured intermetallics also finds, with a wide scatter. That changes its energy above the hull only where elemental Sn is a competing phase."], "values": {"formation_energy_eV_per_atom": -0.256, "energy_above_hull_meV_per_atom": 101, "cohesive_energy_eV_per_atom": 2.94, "band_gap_eV": 0.0, "states_at_fermi_level_per_eV_per_atom": 0.54, "unenhanced_sommerfeld_coefficient_mJ_per_K2_per_mol_of_atoms": 1.26, "density_g_per_cm3": 6.35, "volume_Å3_per_atom": 26.5, "magnetic_order": "none", "formation_energy_with_spin_orbit_eV_per_atom": -0.256, "band_gap_with_spin_orbit_eV": 0.0, "states_at_fermi_level_with_spin_orbit_per_eV_per_atom": 0.53, "dimensions_of_bonding": 3, "is_polar": false, "nearest_neighbours_Å": {"In–In": 3.26, "Ca–Sn": 3.27, "Sn–Sn": 3.27}, "neighbours": {"Ca": "8 Sn (4 at 3.27, 2 at 3.39 and 2 at 3.41 Å) and 4 In at 3.43 Å [cuboctahedron]", "In1": "8 In (4 at 3.27 and 4 at 3.31 Å), 2 Sn at 3.30 Å and 2 Ca at 3.43 Å [cuboctahedron]", "In2": "8 In (2 at 3.26, 4 at 3.27 and 2 at 3.31 Å), 2 Sn at 3.36 Å and 2 Ca at 3.43 Å [cuboctahedron]", "Sn1": "4 Ca at 3.27 Å, 4 In (2 at 3.30 and 2 at 3.36 Å) and 4 Sn (2 at 3.48 and 2 at 3.52 Å) [cuboctahedron]", "Sn2": "8 Sn (4 at 3.27, 2 at 3.48 and 2 at 3.52 Å) and 4 Ca (2 at 3.39 and 2 at 3.41 Å)"}, "lowest_mixture_of_other_formulas": [{"formula": "CaIn2", "space_group": "P6_3/mmc", "share_of_atoms": 0.6, "formation_energy_eV_per_atom": -0.594, "structure_is_from": "the Materials Project"}, {"formula": "Sn", "share_of_atoms": 0.4}], "energy_above_that_mixture_meV_per_atom": 101}, "structure": {"cell": {"a": 4.662, "b": 24.852, "c": 4.575}, "sites": [["Ca", "4c", 0, 0.1494, 0.25], ["In", "4c", 0, 0.5481, 0.25], ["In", "4c", 0, 0.9533, 0.25], ["Sn", "4c", 0, 0.356, 0.25], ["Sn", "4c", 0, 0.7497, 0.25]], "relaxed_in": "r²SCAN", "before_relaxation": {"source": "a calculated one from the Alexandria database", "space_group": "Cmcm", "cell": {"a": 4.757, "b": 25.279, "c": 4.506}, "sites": [["Ca", "4c", 0, 0.1497, 0.25], ["In", "4c", 0, 0.5495, 0.25], ["In", "4c", 0, 0.952, 0.25], ["Sn", "4c", 0, 0.3537, 0.25], ["Sn", "4c", 0, 0.7487, 0.25]]}}, "notes_on_the_results": {"notes": ["DFT reaches this structure both by itself and after a learned potential has taken the relaxation's first steps. No distortion of lower symmetry was looked for, except any that an order of spins or orbitals brings, so the crystal may be unstable against one.", "No lower state came from starting with parallel or opposed spins."]}, "run_times": {"relaxation_and_ground_state": ["The learned potential PET-MAD, first guess at the structure, which DFT may not use (10 atoms): 13 s on 4 vCPUs (AMD EPYC).", "r²SCAN single point, 9 runs (10 atoms): from 11 s (120 k-points, light settings) to 25 s (120 k-points, spin-polarised, light settings) on 4 vCPUs (AMD EPYC), summing to 2.5 min.", "r²SCAN single point, 2 runs (20 atoms, spin-polarised, light settings): 9 s (60 k-points) and 17 s (80 k-points) on 16 vCPUs (AMD EPYC).", "r²SCAN relaxation, 4 runs (10 atoms): from 10 s (128 k-points, 5 steps) to 22 s (324 k-points, 6 steps) on 16 vCPUs (AMD EPYC), summing to 59 s.", "r²SCAN relaxation (10 atoms, 60 k-points, 7 steps): 23 s on 4 vCPUs (AMD EPYC).", "r²SCAN single point with band energies (10 atoms, 243 k-points, bands at 152 k-points): 12 s on 16 vCPUs (AMD EPYC).", "r²SCAN single point with density of states (10 atoms, 100 k-points, 800-point k-mesh for the density of states): 15 s on 16 vCPUs (AMD EPYC).", "r²SCAN+SOC single point with density of states (10 atoms, 100 k-points, 800-point k-mesh for the density of states): 41 s on 16 vCPUs (AMD EPYC).", "Together these used 53 vCPU-minutes."]}}